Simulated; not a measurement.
{"formula": "Ba3Te2Se", "space_group": "P-3m1", "property": "dielectric response", "method": {"name": "r²SCAN perturbation theory for the field, and r²SCAN+rVV10 finite displacements for the vibrations, at 0 K", "program": "dft", "known_error": "In our tests against measurements, in r²SCAN, electronic permittivities of main-group and closed-shell compounds were typically 4% too high (65 crystals), and static ones under 20 were 4% off (85, mostly measured at room temperature)."}, "notes": ["The indices and the reflectance, at normal incidence, hold well below the gap and above the vibrations, and the polarisability is by Clausius and Mossotti's relation. A single permittivity is a mean over directions, and the single index and the reflectance follow from the mean electronic permittivity. The principal indices are listed lowest first, and the birefringence is their spread.", "Tensors have x along a and y in the plane of a and b, and a Born tensor is that of the atom at its site's listed position, with a row for each direction of the field. An element's sites are numbered in the structure's order.", "The listed frequencies are harmonic, at Γ and transverse, with each degenerate set given once. Stability away from Γ wasn't calculated.", "The values leave out spin–orbit coupling.", "The remaining notes are on the crystal's structure and ground state.", "The gap in r²SCAN+rVV10 is typically 20 to 30% too narrow, by our tests.", "With spin–orbit coupling a gap in r²SCAN+rVV10 is usually too narrow, so it needn't be nearer the real one than the gap without."], "values": {"static_permittivity": 11.5, "electronic_permittivity": 5.23, "ionic_permittivity": 6.28, "refractive_index": 2.29, "principal_refractive_indices": [2.284, 2.288, 2.288], "birefringence": 0.004, "reflectance_below_the_gap": 0.153, "electronic_polarisability_Å3_per_formula_unit": 34.1, "static_permittivity_tensor": [[11.5, 0, 0], [0, 11.5, 0], [0, 0, 11.5]], "electronic_permittivity_tensor": [[5.24, 0, 0], [0, 5.24, 0], [0, 0, 5.21]], "born_charges_e": [{"site": "Ba1", "mean": 2.48}, {"site": "Ba2", "mean": 2.56, "tensor": [[2.55, 0, 0], [0, 2.55, 0], [0, 0, 2.58]]}, {"site": "Te", "mean": -2.47, "tensor": [[-2.47, 0, 0], [0, -2.47, 0], [0, 0, -2.48]]}, {"site": "Se", "mean": -2.66, "tensor": [[-2.65, 0, 0], [0, -2.65, 0], [0, 0, -2.67]]}], "infrared_active_frequencies_cm-1": [61, 87, 97, 103, 104, 141], "permittivity_that_each_adds": [0.02, 0.04, 1.41, 2.02, 2.77, 0.02], "other_optical_frequencies_cm-1": [57, 81, 92, 134], "highest_polar_longitudinal_frequency_cm-1": 154}, "structure": {"cell": {"a": 4.859, "c": 11.935}, "sites": [["Ba", "1a", 0, 0, 0], ["Ba", "2d", "1/3", "2/3", 0.3464], ["Te", "2d", "1/3", "2/3", 0.8269], ["Se", "1b", 0, 0, 0.5]], "relaxed_in": "r²SCAN+rVV10", "starting_structure": "a calculated one from the Open Quantum Materials Database"}, "ground_state": {"method": "r²SCAN+rVV10", "program": "dft", "energy_above_hull_meV_per_atom": 11, "magnetic_order": "none"}, "notes_on_the_results": {"notes": ["Of the 6.28 that the ions add to the mean permittivity, 2.77 comes from the vibration at 104 cm⁻¹ (kinetic energy 68% Se and 29% Ba), 2.02 from that at 103 cm⁻¹ (45% Ba, 31% Te and 24% Se) and 1.41 from that at 97 cm⁻¹ (54% Te and 39% Ba). The polar vibrations' mean frequency, weighted by what each adds and taken over inverse squares, is 102 cm⁻¹.", "The lowest optical vibration's kinetic energy is 64% Ba and 36% Te, and the highest one's 45% Ba, 42% Se and 13% Te.", "The structure's symmetry forbids piezoelectricity."]}, "run_times": {"this_property": ["r²SCAN+rVV10 finite-difference Γ-point phonons with their ground state (6 atoms, 72 k-points): 18 s on 16 vCPUs (AMD EPYC).", "r²SCAN DFPT permittivity and Born charges with their ground state (6 atoms, 72 k-points, further k-points of its own for the field's response): 33 s on 4 vCPUs (AMD EPYC).", "Together these used 7.0 vCPU-minutes."]}}